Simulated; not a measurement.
{"conductor": "Cu (fcc)", "boundary": "Σ3 (22-1)/(001)[1-10] asymmetric tilt boundary", "disorientation_deg": 60.0, "series": ["The resistance of grain boundaries in Cu (fcc): the misorientation of the (111) twin, on other planes through [1-10]", "The resistance of the Σ3 (22-1)/(001)[1-10] asymmetric tilt boundary in cubic conductors"], "method": "Landauer transmission at zero bias between two semi-infinite perfect crystals, from plane-wave PAW DFT in our DFT code, in r²SCAN, PBEsol and LAK (the meta-GGA of Lebeda, Aschebrock and Kümmel), all on one structure. The junction's potential comes from a slab of 81 atoms, with about 15 Å or more of each crystal, k-points that span 38 Å or more, a Gaussian smearing of 0.1 eV and no search for lower electronic states. The program then solved that slab again with Fermi–Dirac occupations at 300 K, on k-points that it chose for an error of 1% in the resistance (352 inequivalent ones in r²SCAN, where the table of runs counts the first run's). Each crystal's potential comes from a bulk run of its own. The plane waves fade out smoothly around 450 eV in r²SCAN, 360 eV in PBEsol and 570 eV in LAK. The conductance per area, G, is averaged over the electrons' energies at 300 K, with the atoms at rest, and is summed over 1,057 inequivalent k-points in r²SCAN, which the program refined. With G₁ and G₂ the perfect crystals' ballistic conductances, the specific resistance is 1/G − (1/G₁ + 1/G₂)/2, a formula that takes the arriving electrons' directions to be randomised. 1 fΩ m² is 10⁻¹⁵ Ω m².", "structure_found_by": "The clean boundary is flat, ordered and at 0 K. 959 trials on interatomic potentials, ranked by the learned potential PET-MAD, proposed its forms. r²SCAN relaxed the best in a periodic bicrystal, whose boundaries are about 13 Å apart, and this is the lowest that ended soundly, or the simplest that ties with it. It was then set between two perfect crystals at r²SCAN's lattice, which were held at the offset of that bicrystal's grains, and r²SCAN relaxed the 19 Å between them again, in a slab with about 7 Å or more of each.", "tests": "On 15 ordered grain boundaries in 11 conductors, 25 Å of each crystal in the slab changed the resistance by at most 0.5%. Relaxing a region about 10 Å thicker around each of those boundaries changed its resistance by at most 2%. As a second code, SIESTA with TBtrans repeated 200 of our smaller ordered boundaries in PBEsol, on the same structures and by the same formula. Of those, 95 had a guest, and 183 were drawn at random. It gave no result on 2 more. Our DFT code's whole resistance differed from SIESTA's by a median 1.3%, and by at most 20%.", "lab_check": "This method missed its lab check. As a share of what measured polycrystals show for each boundary crossed, which is itself uncertain by up to twofold, the median resistance of clean coincidence boundaries was about 90% in Al, 20% in Cu and 20% in Ni. Against less certain measurements it was about 50% in Au and 80% in Mo. Aluminium's coherent twin resisted 9 times as much as in its one measurement, in each of two programs. Earlier studies by this method missed too, as real boundaries in bulk metals resisted more than the calculated ones.", "results": {"r²SCAN": {"specific_resistance_fOhm_m2": 0.126, "conductance_per_fOhm_m2": 0.9843, "perfect_crystal's_ballistic_conductance_per_fOhm_m2": {"lower grain": 1.14, "upper grain": 1.11}, "percent_of_channels_reflected": {"lower grain": 13.6, "upper grain": 11.1}, "percent_that_must_reflect_for_want_of_a_channel_at_the_same_wavevector_of_this_cell": {"lower grain": 7.0, "upper grain": 4.0}, "program's_estimate_of_the_k_sum's_error_in_the_conductance_percent": 0.3}, "PBEsol": {"specific_resistance_fOhm_m2": 0.126, "conductance_per_fOhm_m2": 0.9859, "perfect_crystal's_ballistic_conductance_per_fOhm_m2": {"lower grain": 1.14, "upper grain": 1.11}, "percent_of_channels_reflected": {"lower grain": 13.5, "upper grain": 11.2}, "percent_that_must_reflect_for_want_of_a_channel_at_the_same_wavevector_of_this_cell": {"lower grain": 7.0, "upper grain": 4.0}, "program's_estimate_of_the_k_sum's_error_in_the_conductance_percent": 0.2}, "LAK": {"specific_resistance_fOhm_m2": 0.128, "conductance_per_fOhm_m2": 0.9803, "perfect_crystal's_ballistic_conductance_per_fOhm_m2": {"lower grain": 1.14, "upper grain": 1.1}, "percent_of_channels_reflected": {"lower grain": 13.9, "upper grain": 11.2}, "percent_that_must_reflect_for_want_of_a_channel_at_the_same_wavevector_of_this_cell": {"lower grain": 7.0, "upper grain": 4.0}, "program's_estimate_of_the_k_sum's_error_in_the_conductance_percent": 0.2}}, "range_across_methods_as_percent_of_their_mean": 1.9, "resistivity_that_one_such_boundary_across_a_line_every_10_nm_would_add_uOhm_cm": {"r²SCAN": 1.26, "PBEsol": 1.26, "LAK": 1.28}, "the_boundary": {"about": "In r²SCAN, for the clean boundary in the periodic bicrystal. A bond joins atoms within 3.05 Å. An atom is disturbed if its neighbours lie, as a root mean square, over a tenth of the shortest bond from their places in either grain.", "lattice_constants_A": [3.576, 3.576, 3.576], "energy_J_m2": 0.639, "excess_volume_A3_per_A2": 0.17, "repeat's_area_A2": 19.2, "the_boundary's_plane_is": "no mirror or glide plane", "disturbed_atoms_per_nm2": 36.5, "net_bonds_missing_per_nm2": 10.4, "shortest_distances_A": {"bicrystal": {"Cu–Cu": 2.42}, "bulk": {"Cu–Cu": 2.53}}}, "its_electrons": {"method": "r²SCAN", "percent_reflected_at_0.15_eV_below_the_Fermi_level_at_it_and_0.15_eV_above": [12, 12, 13], "least_and_most_Bader_charge_e": {"between_the_crystals": {"Cu": [-0.04, 0.03]}, "in_the_lower_crystal": {"Cu": 0.0}}}, "structure": {"repeat_in_the_plane_A": [[2.5284, 0.0, 0.0], [0.0, 7.5851, 0.0]], "lower_crystal": {"fills_the_heights_below_A": 4.534, "vectors_A": [[-2.5284, 0.0, 0.0], [0.0, -7.5851, 0.0], [1.2642, -2.107, 0.5959]], "atoms_A": [["Cu", 0.632, 1.053, 7.216]]}, "atoms_between_A": [["Cu", 0.632, 1.888, 4.828], ["Cu", 1.896, 7.37, 5.432], ["Cu", 0.632, 5.274, 6.035], ["Cu", 1.896, 3.147, 6.6], ["Cu", 0.632, 1.039, 7.218], ["Cu", 1.896, 6.554, 7.843], ["Cu", 0.632, 4.395, 8.376], ["Cu", 1.896, 2.279, 8.978], ["Cu", 0.632, 0.273, 9.707], ["Cu", 1.896, 5.647, 10.127], ["Cu", 0.632, 3.432, 10.731], ["Cu", 1.896, 1.536, 11.808], ["Cu", 0.632, 6.878, 11.925], ["Cu", 1.896, 4.699, 12.369], ["Cu", 0.632, 3.094, 13.758], ["Cu", 0.632, 0.663, 13.916], ["Cu", 0.632, 5.771, 14.124], ["Cu", 1.896, 1.932, 15.692], ["Cu", 1.896, 4.379, 15.7], ["Cu", 1.896, 7.032, 15.79], ["Cu", 0.632, 5.694, 17.492], ["Cu", 0.632, 3.176, 17.518], ["Cu", 0.632, 0.682, 17.539], ["Cu", 1.896, 6.969, 19.29], ["Cu", 1.896, 4.449, 19.299], ["Cu", 1.896, 1.926, 19.318], ["Cu", 0.632, 0.65, 21.084], ["Cu", 0.632, 3.187, 21.092], ["Cu", 0.632, 5.712, 21.084], ["Cu", 1.896, 6.973, 22.874], ["Cu", 1.896, 1.916, 22.875], ["Cu", 1.896, 4.447, 22.876]], "upper_crystal": {"fills_the_heights_above_A": 23.769, "vectors_A": [[2.5284, 0.0, 0.0], [0.0, 2.5284, 0.0], [-1.2642, -1.2642, 1.7878]], "atoms_A": [["Cu", 0.632, 8.237, 21.087]]}}, "run_times": ["r²SCAN relaxation between two leads, in our DFT code (56 atoms): 10 s on one H200.", "r²SCAN transmission in our DFT code (81 atoms): 171 s on one H200.", "PBEsol transmission in our DFT code (81 atoms): 158 s on one H200.", "LAK transmission in our DFT code (81 atoms): 254 s on one H200."]}